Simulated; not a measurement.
{"formula": "Ca3Al2Ge2", "space_group": "Immm", "property": "orbital make-up of the electronic states", "method": {"name": "r²SCAN, with Löwdin's projections of the states", "program": "our DFT code", "known_error": "In our tests on 61 crystals, our DFT code and VASP agreed within 0.05 eV on a centre and 1 point on a share nine times in ten, but another choice of orbitals often changes a share by 10 to 60% of itself, and typically moves a centre by 0.1 eV, or by 0.3 for an early metal's d and 0.7 for a metal's p."}, "notes": ["Our DFT code projects the states on free atoms' orbitals, made orthogonal by Löwdin's method, and our own script averages over energy, so counts and shares are approximate.", "A shell's centre is the mean energy of the middle 80% of its filled states, over all its element's atoms, and its marks are the means around their 10% and 90% points. Its count includes its share of the bonds, so a formally empty shell has one too.", "Energies are from the Fermi level, and states are counted down to −17 eV. A shell may have gaps between its marks, so its centre is a mean and needn't be a level. Weight in a distant band can pull a mark far out, and the centre too.", "Densities of states are of both spins, and are converged to about 5%, except beside narrow peaks and in dips. Those at the Fermi level are averaged over about 0.1 eV, so beside a steep edge they take in its tail.", "The rest of the states lies in shells that aren't named, such as most elements' outer s, or in no orbital, as between the atoms. Most metals' empty p shells aren't projected on, so their neighbours' counts and shares take in part of that weight.", "The empty d shell of Ca is projected on for the shares, and not for the counts.", "The d shell of Ca is wide enough to take in part of the neighbours' states, so its weight at the Fermi level can be too high."], "values": {"filled_shells": {"Al 3p": {"electrons_per_atom": 2.6, "centre_eV": -2.86, "lower_mark_eV": -8.0, "upper_mark_eV": -0.7}, "Ge 4s": {"electrons_per_atom": 1.5, "centre_eV": -8.61, "lower_mark_eV": -9.6, "upper_mark_eV": -4.4}, "Ge 4p": {"electrons_per_atom": 3.8, "centre_eV": -2.28, "lower_mark_eV": -4.6, "upper_mark_eV": -1.0}}, "states_at_the_fermi_level_per_eV_per_atom": 0.25, "mean_states_per_eV_per_atom_in_ranges_from_the_fermi_level": {"−1.5 to 0 eV": 0.41, "−0.3 to 0 eV": 0.26, "0 to 0.3 eV": 0.23, "0 to 1.5 eV": 0.44}, "shares_at_the_fermi_level_percent": {"Ca 3d": 49, "Al 3p": 25, "Ge 4p": 16, "the rest": 10}, "states_at_the_fermi_level_per_eV_per_atom_of_its_element": {"Ca 3d": 0.28, "Al 3p": 0.22, "Ge 4s": 0.001, "Ge 4p": 0.13}}, "structure": {"cell": {"a": 4.107, "b": 4.568, "c": 18.511}, "sites": [["Ca", "2a", 0, 0, 0], ["Ca", "4j", 0.5, 0, 0.1858], ["Al", "4i", 0, 0, 0.4319], ["Ge", "4j", 0.5, 0, 0.3544]], "relaxed_in": "r²SCAN", "starting_structure": "a calculated one from the Materials Project"}, "ground_state": {"method": "r²SCAN", "program": "our DFT code", "energy_above_hull_meV_per_atom": 0, "magnetic_order": "none"}, "notes_on_the_results": {"notes": ["Within 1.5 eV of the Fermi level the density of states, per eV and atom and averaged over about 0.1 eV, is highest (0.77) at −1.30 eV. Within 1.5 eV of the Fermi level it is lowest (0.22) at −0.45 eV."]}, "run_times": {"this_property": ["Our DFT code, r²SCAN single point with density of states, 2 runs (7 atoms, 9×9×9 k-mesh, 16×16×16 k-mesh for the density of states): 15 to 38 s each on 16 vCPUs.", "Of these, the runs added for the analysis of the shells used 10 vCPU-minutes.", "Of these, the runs added for the analysis of the Fermi level used 4.0 vCPU-minutes."]}}